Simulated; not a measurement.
{"formula": "La2S3", "space_group": "Pnma", "property": "surface energy and band edges", "of": {"face": "(1 0 1)", "termination": "La (out of LaS), with S (out of LaS) at 0.83 Å and S at 0.91 Å beneath it as cut"}, "method": {"name": "r²SCAN+rVV10 on a slab, with HSE06 for the band edges that are marked so", "program": "dft", "known_error": "In our tests on ten faces, ionisation energies were on average 0.4 eV off in HSE06 and 0.8 in r²SCAN, and up to 1.1 and 1.7 too low (MgO), and seven faces' affinities 0.3 and 0.4 eV off on average, and up to 0.9 and 1.2; the surface energy is untested."}, "notes": ["The cut isn't flat, but goes round some atoms.", "The cut breaks 16.5 La–S (2.92 to 3.12 Å) bonds per nm², for the two new faces together.", "The slab is bare and stoichiometric. A learned potential (PET-OMat) chose its cut and starting positions, from which r²SCAN+rVV10 relaxed it, with its middle held. A reconstruction may have been missed.", "The remaining notes are on the crystal's structure and ground state.", "The gap in r²SCAN+rVV10 is typically 20 to 30% too narrow, by our tests."], "caution": "The crystal's structure or ground state is in some doubt; see the notes after the results.", "values": {"surface_energy_J_per_m2": 0.85, "ionisation_energy_eV": 4.76, "electron_affinity_eV": 3.48, "ionisation_energy_hse06_eV": 5.02, "electron_affinity_hse06_eV": 3.29, "gap_at_face_eV": 1.28, "tensile_surface_stress_averaged_over_directions_N_per_m": 0.0, "outer_atoms_move_out_from_slab_middle_A": {"La": -0.47}}, "structure": {"cell": {"a": 7.587, "b": 4.15, "c": 15.844}, "sites": [["La", "4c", 0.145, 0.25, 0.2045], ["La", "4c", 0.2645, 0.25, 0.9558], ["S", "4c", 0.0103, 0.25, 0.3903], ["S", "4c", 0.1462, 0.25, 0.7802], ["S", "4c", 0.3714, 0.25, 0.567]], "relaxed_in": "r²SCAN+rVV10", "starting_structure": "a measured one from the Crystallography Open Database", "slab": {"atoms": 60, "thickness_A": 20.5, "surface_cell": {"a": 4.15, "b": 17.57, "gamma": 90.0}}}, "ground_state": {"method": "r²SCAN+rVV10", "program": "dft", "energy_above_hull_meV_per_atom": 0, "magnetic_order": "none"}, "notes_on_the_results": {"notes": ["The remaining notes are on the crystal's structure and ground state.", "Learned potentials relaxed some other structures of this formula and put them higher, and DFT didn't calculate them, so one may still be lower."]}, "run_times": {"this_property": ["The learned potential PET-OMat, first guess at the structure, which DFT may not use (20 atoms): 7 s on 4 vCPUs (AMD EPYC).", "The learned potential PET-OMat, screening and relaxations of candidate slabs, 3 runs (at most 128 atoms): from 81 s (1 face) to 7.0 min (16 faces) on 16 vCPUs (AMD EPYC), summing to 10 min.", "r²SCAN+rVV10 relaxation in a fixed cell, 8 runs (cell with vacuum): from 20 s (40 atoms, 4 k-points, 4 steps) to 2.5 min (100 atoms, 6 k-points, 6 steps) on 16 vCPUs (AMD EPYC), summing to 8.7 min.", "r²SCAN+rVV10 single point, 12 runs: from 10 s (20 atoms, 70 k-points) to 71 s (100 atoms, 7 k-points, cell with vacuum) on 16 vCPUs (AMD EPYC), summing to 6.7 min.", "r²SCAN+rVV10 single point, 4 runs: from 18 s (20 atoms, 40 k-points) to 26 s (40 atoms, 3 k-points, cell with vacuum) on 4 vCPUs (AMD EPYC), summing to 85 s.", "r²SCAN+rVV10 single point with band energies, 4 runs (cell with vacuum): from 81 s (60 atoms, 10 k-points, bands at 21 k-points) to 3.3 min (100 atoms, 7 k-points, bands at 15 k-points) on 16 vCPUs (AMD EPYC), summing to 9.0 min.", "r²SCAN+rVV10 single point with band energies, 2 runs (20 atoms, bands at 1 k-point): 15 s (18 k-points) and 18 s (30 k-points) on 4 vCPUs (AMD EPYC).", "HSE06 single point with band energies (20 atoms, 30 k-points, bands at 1 k-point): 28 s on 32 vCPUs (AMD EPYC).", "HSE06 single point, 2 runs (40 atoms, 3 k-points, cell with vacuum): 7.5 to 8.8 min each on 16 vCPUs (AMD EPYC).", "HSE06 single point, 2 runs (60 atoms, cell with vacuum): 45 min (3 k-points) and 2.0 h (4 k-points) on 32 vCPUs (AMD EPYC).", "Together these used 103 vCPU-hours.", "These runs were for 4 cuts of its faces together."]}}